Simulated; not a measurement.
{"series": "Loss of NHtBu from MH2(NHtBu) as a radical, in the gas", "what_changes": "the central atom, M", "about": "These values are gathered from the members' own records, and the series may have further members that aren't given here. A pair of members is compared in the methods that have both. The methods disagree on it if two put it in opposite orders, each by more than any stated margin, and it's otherwise too close to tell if one is within that margin. Signs are counted likewise. A percentage is null where the mean size is within the margin. Agreement between methods doesn't show that they're right.", "quantities": [{"quantity": "the reaction's enthalpy at 298 K, in kJ/mol", "methods_and_checks": ["Single points, in Gaussian bases, on PBE0-D3(BJ) structures, with shared vibrational and spin–orbit terms. CCSD(T) is in a triple-zeta basis, with MP2's correction to quadruple zeta. A member may never have been made. The check that follows covers only the members that are marked as within it. On 36 measured main-group bond enthalpies (nearly all to H, halogens or alkyls, and none of them to Ga or In), ωB97M-V is off by a mean of 10 kJ/mol (3.1%), and passes the marks that were set beforehand."], "members": [{"member": "BH2(NHtBu)", "ωB97M-V": 578.4, "PBE0-D3(BJ)": 561.7, "r²SCAN-D4": 544.1, "ωB97M(2)": 578.0, "CCSD(T)": 568.4}, {"member": "AlH2(NHtBu)", "ωB97M-V": 435.1, "PBE0-D3(BJ)": 407.6, "r²SCAN-D4": 402.1, "ωB97M(2)": 434.2, "CCSD(T)": 429.8}, {"member": "GaH2(NHtBu)", "ωB97M-V": 363.0, "PBE0-D3(BJ)": 351.7, "r²SCAN-D4": 345.3, "ωB97M(2)": 374.5, "CCSD(T)": 375.2}, {"member": "InH2(NHtBu)", "ωB97M-V": 298.5, "PBE0-D3(BJ)": 283.8, "r²SCAN-D4": 275.2, "ωB97M(2)": 306.3, "CCSD(T)": 303.7}, {"member": "PH2(NHtBu)", "ωB97M-V": 306.6, "PBE0-D3(BJ)": 292.4, "r²SCAN-D4": 274.1, "ωB97M(2)": 308.3, "CCSD(T)": 298.0}, {"member": "AsH2(NHtBu)", "ωB97M-V": 245.6, "PBE0-D3(BJ)": 240.6, "r²SCAN-D4": 225.6, "ωB97M(2)": 256.1, "CCSD(T)": 248.0}, {"member": "SbH2(NHtBu)", "ωB97M-V": 229.3, "PBE0-D3(BJ)": 223.0, "r²SCAN-D4": 209.4, "ωB97M(2)": 238.8, "CCSD(T)": 233.0}, {"member": "BiH2(NHtBu)", "ωB97M-V": 187.1, "PBE0-D3(BJ)": 183.3, "r²SCAN-D4": 171.7, "ωB97M(2)": 197.1, "CCSD(T)": 194.0}], "agreement": {"margin": 4.0, "all methods": {"on_each_member's_sign": {"agree": 8, "disagree": 0}, "on_each_pair's_order": {"agree": 27, "disagree": 1}}, "PBE0-D3(BJ) against ωB97M-V": {"on_each_member's_sign": {"agree": 8, "disagree": 0}, "on_each_pair's_order": {"agree": 28, "disagree": 0}, "mean_difference": -12.4, "mean_absolute_difference_as_percent_of_the_mean_size": 3.8, "mean_absolute_difference_in_changes_between_members_as_percent_of_their_mean_size": 6.1}, "r²SCAN-D4 against ωB97M-V": {"on_each_member's_sign": {"agree": 8, "disagree": 0}, "on_each_pair's_order": {"agree": 27, "disagree": 0, "too_close_to_tell": 1}, "mean_difference": -24.5, "mean_absolute_difference_as_percent_of_the_mean_size": 7.4, "mean_absolute_difference_in_changes_between_members_as_percent_of_their_mean_size": 6.1}, "ωB97M(2) against ωB97M-V": {"on_each_member's_sign": {"agree": 8, "disagree": 0}, "on_each_pair's_order": {"agree": 27, "disagree": 0, "too_close_to_tell": 1}, "mean_difference": 6.21, "mean_absolute_difference_as_percent_of_the_mean_size": 2.0, "mean_absolute_difference_in_changes_between_members_as_percent_of_their_mean_size": 4.1}, "CCSD(T) against ωB97M-V": {"on_each_member's_sign": {"agree": 8, "disagree": 0}, "on_each_pair's_order": {"agree": 27, "disagree": 1}, "mean_difference": 0.812, "mean_absolute_difference_as_percent_of_the_mean_size": 2.1, "mean_absolute_difference_in_changes_between_members_as_percent_of_their_mean_size": 6.4}}}, {"quantity": "the length of the bond that breaks, in Å", "methods_and_checks": ["Relaxed in PBE0-D3(BJ), in the DFT code. On 33 measured gas-phase bond lengths, PBE0-D3(BJ) is off by a mean of 0.009 Å (0.5%), and passes the marks that were set beforehand."], "members": [{"member": "BH2(NHtBu)", "PBE0-D3(BJ)": 1.384}, {"member": "AlH2(NHtBu)", "PBE0-D3(BJ)": 1.77}, {"member": "GaH2(NHtBu)", "PBE0-D3(BJ)": 1.809}, {"member": "InH2(NHtBu)", "PBE0-D3(BJ)": 2.016}, {"member": "PH2(NHtBu)", "PBE0-D3(BJ)": 1.692}, {"member": "AsH2(NHtBu)", "PBE0-D3(BJ)": 1.843}, {"member": "SbH2(NHtBu)", "PBE0-D3(BJ)": 2.027}, {"member": "BiH2(NHtBu)", "PBE0-D3(BJ)": 2.14}]}]}